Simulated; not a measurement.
{"formula": "Ba2GaSnP", "space_group": "P2_1/m", "property": "lattice thermal conductivity", "of": {"temperature_K": 600}, "method": {"name": "the phonons' Boltzmann equation with three-phonon, four-phonon and isotope scattering but none by electrons, and wave-like tunnelling between branches, on forces from r²SCAN+rVV10", "program": "The DFT code, phono3py 4.13 and FourPhonon 1.3, with our own scripts for the force constants", "known_error": "In our test of r²SCAN near 300 K on 44 crystals that are bonded in three dimensions, it lay typically 13% above single crystals' measured values and 50% above polycrystals', and one in ten was off by a factor of 2. None of those was a metal or a magnet, or held hydrogen."}, "notes": ["The crystal is taken as perfectly ordered, and any mixing of its elements on one kind of site, as in a solid solution, would usually lower the conductivity, and greatly if their masses differ widely.", "The conductivity is a mean over directions, for the perfect lattice as it is at 0 K, whether or not that survives to this temperature.", "The force constants were fitted to the forces in 142 randomly displaced supercells, without the long-range forces of Born charges, which need a gap.", "The strongest bonds set the cubic forces' share, which says little of a loosely held atom.", "The carriers' medians are weighted by the heat that each mode carries, and that of the free path needn't be the product of the other two. These medians follow whichever modes still carry the heat, so more scattering can raise them.", "The carriers' speed along a direction is only its part that way, and the figures that name no direction are of the mean.", "Branches are counted from the lowest at each wavevector.", "The phonons' mesh has 945 wavevectors, and a listed mode's share of the heat is that of all its equivalent wavevectors together. The modes nearest Γ also stand for the longer waves that the mesh misses, so their shares, and those of the lowest frequencies, depend on the mesh. The four-phonon rates are sampled at random, so the lifetime and share of a mode that is scattered mostly that way can be far off.", "Tunnelling between branches is in the conductivity, and is left out of the shares of the heat and of the medians.", "An element's sites are numbered in the order in which the structure lists them.", "The heat capacity and the diffusivity too are the vibrations' alone.", "The supercells' electrons are smeared by 0.2 eV, which weakens any anomaly that comes from the Fermi surface.", "Wavevectors q are in the reciprocal axes of the conventional cell.", "The values leave out spin–orbit coupling."], "caution": "The crystal's structure or ground state is in some doubt; see the notes after the results.", "values": {"conductivity_W_per_m_K": 1.1, "conductivity_by_axis_W_per_m_K": {"a": 0.7, "b": 1.9, "c": 0.76}, "principal_conductivities_W_per_m_K": [0.67, 0.83, 1.9], "isotopically_pure_conductivity_W_per_m_K": 1.1, "conductivity_in_100_nm_grains_W_per_m_K": 0.9, "conductivity_by_axis_within_one_100_nm_grain_W_per_m_K": {"a": 0.53, "b": 1.5, "c": 0.62}, "frequency_below_which_heat_is_carried_in_100_nm_grains_cm-1": {"50%": 44, "90%": 82}, "percent_of_heat_by_the_lowest_three_branches_in_100_nm_grains": 58, "lattice_thermal_diffusivity_mm2_per_s": 0.94, "isochoric_heat_capacity_MJ_per_m3_K": 1.19, "heat_carriers": {"median_free_path_nm": 12, "median_speed_km_per_s": 1.7, "median_lifetime_ps": 7.1, "percent_of_heat_capacity_that_carries_half_the_heat": 1.7}, "heat_carriers_along_the_best_direction": {"median_speed_km_per_s": 1.4, "median_lifetime_ps": 6.3, "percent_of_heat_capacity_that_carries_half_the_heat": 1.5}, "heat_carriers_along_the_worst_direction": {"median_speed_km_per_s": 1.1, "median_lifetime_ps": 8.9, "percent_of_heat_capacity_that_carries_half_the_heat": 0.54}, "frequency_below_which_heat_is_carried_cm-1": {"50%": 37, "90%": 77}, "percent_of_heat_by_frequency_cm-1": {"0 to 10": 6, "10 to 20": 18, "20 to 30": 17, "30 to 40": 14, "40 to 50": 12, "50 to 60": 11, "60 to 70": 8, "70 to 80": 5, "80 to 90": 3, "90 to 100": 2, "over 100": 4}, "percent_of_heat_by_branch": {"1": 22, "2": 20, "3": 24, "4": 5, "5": 4, "6": 3, "7 to 30": 21}, "modes_that_carry_the_most_heat": [{"branch": 3, "at": "q = (0, 1/15, 0)", "equivalent_wavevectors": 2, "frequency_cm-1": 20, "speed_km_per_s": 3.9, "lifetime_ps": 55, "percent_of_heat": 4.0}, {"branch": 3, "at": "q = (1/9, 1/15, 0)", "equivalent_wavevectors": 4, "frequency_cm-1": 24, "speed_km_per_s": 3.5, "lifetime_ps": 30, "percent_of_heat": 2.9}, {"branch": 2, "at": "q = (0, 1/15, 1/7)", "equivalent_wavevectors": 4, "frequency_cm-1": 15, "speed_km_per_s": 2.1, "lifetime_ps": 55, "percent_of_heat": 1.9}, {"branch": 1, "at": "q = (1/9, 0, 0)", "equivalent_wavevectors": 2, "frequency_cm-1": 9, "speed_km_per_s": 1.7, "lifetime_ps": 130, "percent_of_heat": 1.7}, {"branch": 3, "at": "q = (0, 0, 1/7)", "equivalent_wavevectors": 2, "frequency_cm-1": 16, "speed_km_per_s": 3.3, "lifetime_ps": 33, "percent_of_heat": 1.7}, {"branch": 1, "at": "q = (0, 1/15, 0)", "equivalent_wavevectors": 2, "frequency_cm-1": 8, "speed_km_per_s": 1.8, "lifetime_ps": 96, "percent_of_heat": 1.5}, {"branch": 2, "at": "q = (1/9, 0, 0)", "equivalent_wavevectors": 2, "frequency_cm-1": 9, "speed_km_per_s": 1.8, "lifetime_ps": 86, "percent_of_heat": 1.2}, {"branch": 3, "at": "q = (1/9, 2/15, 0)", "equivalent_wavevectors": 4, "frequency_cm-1": 40, "speed_km_per_s": 3.4, "lifetime_ps": 16, "percent_of_heat": 1.2}], "heat_capacity_weighted_anharmonic_linewidth_percent_of_frequency": 3.4, "that_linewidth_without_four_phonon_scattering_percent": 2.1, "cubic_forces_at_classical_thermal_displacements_percent_of_harmonic": 30, "four_phonon_percent_of_heat_carrying_phonons_scattering": 18, "tunnelling_percent_of_conductivity": 9}, "structure": {"cell": {"a": 7.852, "b": 4.573, "c": 10.045, "beta": 107.56}, "sites": [["Ba", "2e", 0.1965, 0.25, 0.3975], ["Ba", "2e", 0.233, 0.25, 0.9675], ["Ga", "2e", 0.5208, 0.25, 0.7411], ["Sn", "2e", 0.6711, 0.25, 0.3001], ["P", "2e", 0.8254, 0.25, 0.8263]], "relaxed_in": "r²SCAN+rVV10", "starting_structure": "a calculated one from the Alexandria database"}, "ground_state": {"method": "r²SCAN+rVV10", "program": "dft", "energy_above_hull_meV_per_atom": 10, "magnetic_order": "none"}, "notes_on_the_results": {"notes": ["The direction of the lowest principal value lies 25° from a.", "In r²SCAN+rVV10 the crystal has no gap, or one of under 0.1 eV. Heat that electrons carry, which is most of a good metal's, is left out, and so is their scattering of phonons. In our test, InAs, InSb and black phosphorus, whose calculated gaps are under 0.1 eV, came within 13% of their measured conductivities. Cu, TiC and θ-TaN came within 15% of the lattice's part in published calculations that have that scattering, but W was 4 times as high. Al was about 2 to 3.5 times as high as published even without it. TiN, HfN, TaC and NbC, which were checked for their high values, were 4 to 9 times as high as published lattice parts.", "The conductivity would be 29% higher without four-phonon scattering, and 2% lower in the relaxation-time approximation.", "Our own correction for the longest sound waves, which phono3py's mesh samples poorly, gives 10% of the conductivity.", "The grains' walls are taken to scatter every phonon. The conductivity in grains includes 0.10 W/(m K) of tunnelling, which was calculated again with the walls' scattering added to the modes' widths. The values by axis within one grain include tunnelling.", "Tunnelling isn't calculated again for the mean values without four-phonon scattering and with one isotope of each element, but is held at 0.10 W/(m K).", "By the fitted force constants, the lowest optical mode at Γ is 49 cm⁻¹, with 40% of its kinetic energy on Ba (32% on Ba1), 37% on Sn and 21% on Ga; and the lowest mode of the waves that double the cell, at q = (0, 0, 1/2), is 24 cm⁻¹, moving the atoms mostly along a, with 47% of its kinetic energy on Ba (38% on Ba2), 27% on Sn and 18% on Ga. Under 40 cm⁻¹ the fit can be off by tens of cm⁻¹, and can hide a weak instability. A mode can be low because its atoms are heavy, so these shares needn't show which atom is held most loosely.", "A separate calculation of its harmonic spectrum, by frozen waves, found no imaginary mode at its own wavevectors.", "The remaining notes are on the crystal's structure and ground state.", "The ground state's bands, in r²SCAN+rVV10, touch or overlap only slightly, and that functional can close a real gap."]}, "run_times": {"this_property": ["Drawing of randomly displaced supercells: 1 s on 4 vCPUs (AMD EPYC).", "r²SCAN+rVV10 single point, 146 runs: from 12 s (30 atoms, 18 k-points) to 78 s (50 atoms, 40 k-points) on 16 vCPUs, summing to 69 min.", "phono3py and FourPhonon, phonon Boltzmann transport with three-phonon scattering and randomly sampled four-phonon processes, after a fit of force constants to given forces (10 atoms, 945 three-phonon q-points): 5.7 min on 16 vCPUs (AMD EPYC).", "Together these used 20 vCPU-hours."]}}